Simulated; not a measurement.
{"formula": "CoSi", "space_group": "P2_13", "property": "dilute substitutional solute", "of": {"solute": "Pt"}, "method": {"name": "r²SCAN supercell, relaxed in a fixed cell and corrected for its strain", "program": "dft", "known_error": "In pure non-magnetic metals, plain r²SCAN missed 22 measured heats of solution by 0.13 eV on average and up to 0.5, 32 changes of volume by 0.6 Å³ and up to 3.8, with transition metals' the worst, and 18 bindings with a vacancy by 0.07 eV and up to 0.2, and all three heats at saturation were 0.3 to 0.7 eV too high; no compound was checked."}, "notes": ["One atom of Pt took the place of one of Co or Si in a supercell of 72 atoms that repeats every 9.8 Å, and the atoms were relaxed in the fixed cell. Each of two unlike sites was calculated.", "No site between the atoms was calculated. Each relaxation kept its starting symmetry, so a lower form with less would have been missed. Zero-point motion and the entropy of vibrations are left out."], "caution": "Some of these results are doubtful; see the notes after them.", "structure": {"cell": {"a": 4.383}, "sites": [["Co", "4a", 0.1043, 0.1043, 0.1043], ["Si", "4a", 0.4064, 0.4064, 0.4064]], "relaxed_in": "r²SCAN", "starting_structure": "a measured one from the Crystallography Open Database"}, "values": {"replaces": "Co", "heat_of_solution_from_its_element_eV": -0.21, "chemical_potential_of_the_replaced_atom_for_that_heat_from_its_element_eV": -0.71, "heat_of_solution_at_saturation_eV": 0.92, "change_of_volume_Å3_per_solute_atom": 7.2}, "ground_state": {"method": "r²SCAN", "program": "dft", "energy_above_hull_meV_per_atom": 0, "magnetic_order": "none"}, "notes_on_the_results": {"notes": ["Its heat of solution on Co is −0.21 eV, counted from fcc Pt (space group Fm-3m), so dissolving it gives off heat. That is for the growth of the host that favours the solute most, with a chemical potential, counted from the element at 0 K, of −0.71 eV for Co, in equilibrium with solid CoSi₂ from the Materials Project. It would be 1.33 eV on Si, in the growth that favours each. At saturation the heat on Co is 0.92 eV, with chemical potentials, counted from the elements at 0 K, of −1.13 eV for Pt and −0.71 eV for Co, in equilibrium with solid PtSi from the Materials Project. The higher that is, the less dissolves.", "Relaxing moves the nearest atoms: 7 Si by 0.11 Å outwards on average; 6 Co by 0.02 Å outwards on average. By the cell's stress and the host's bulk modulus, each atom of Pt would swell the crystal by 7.2 Å³, or 69% of a mean atom's volume. For the fixed cell's strain, 0.04 eV has been taken off its energy there. For so large a misfit, larger cells changed the heats by up to 0.2 eV in our tests. The Pt has next to no moment.", "The remaining notes are on the crystal's structure and ground state.", "Learned potentials relaxed some other structures of this formula and put them higher, and DFT didn't calculate them, so one may still be lower."]}, "run_times": {"this_property": ["Choice of a supercell: 2 s on 16 vCPUs (AMD EPYC).", "r²SCAN single point, 3 runs (8 atoms, 1,944 k-points): 4 s each on one H100 GPU, summing to 11 s.", "r²SCAN single point, 3 runs (72 atoms): from 1.8 min (3×3×3 k-mesh, spin-polarised) to 5.9 min (6×6×6 k-mesh) on 16 vCPUs (AMD EPYC), summing to 12 min.", "r²SCAN single point (72 atoms, 6×6×6 k-mesh, spin-polarised): 9.7 min on 32 vCPUs (AMD EPYC).", "r²SCAN relaxation in a fixed cell, 5 runs (72 atoms, 3×3×3 k-mesh): from 75 s (4 steps) to 4.2 min (spin-polarised, 6 steps) on 16 vCPUs, summing to 11 min.", "Together these used 11 vCPU-hours and 11 s of an H100.", "Its runs, timed or not, include those on the perfect crystal, but not any shared ones behind its elements' energies and its competing phases."]}}